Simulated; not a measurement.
{"formula": "W3Te2Se2S2", "space_group": "P3m1", "property": "orbital make-up of the electronic states", "method": {"name": "r²SCAN+rVV10, with Löwdin's projections of the states", "program": "our DFT code", "known_error": "In our tests on 61 crystals, our DFT code and VASP agreed within 0.05 eV on a centre and 1 point on a share nine times in ten, but another choice of orbitals often changes a share by 10 to 60% of itself, and typically moves a centre by 0.1 eV, or by 0.3 for an early metal's d and 0.7 for a metal's p."}, "notes": ["Our DFT code projects the states on free atoms' orbitals, made orthogonal by Löwdin's method, and our own script averages over energy, so counts and shares are approximate.", "A shell's centre is the mean energy of the middle 80% of its filled states, over all its element's atoms, and its marks are the means around their 10% and 90% points. Its count includes its share of the bonds, so a formally empty shell has one too.", "Energies are from the valence-band top, and states are counted down to −17 eV. A shell may have gaps between its marks, so its centre is a mean and needn't be a level. Weight in a distant band can pull a mark far out, and the centre too.", "The shares of the highest filled and the lowest empty state are means over any states that are degenerate with them. Those within 0.3 eV can differ, since a flatter band nearby can outweigh that state.", "The rest of the states lies in shells that aren't named, such as most elements' outer s, or in no orbital, as between the atoms. Most metals' empty p shells aren't projected on, so their neighbours' counts and shares take in part of that weight.", "These states are calculated without spin–orbit coupling, which would split Se 4p, Te 5p and W 5d, and could mix or swap the make-up of the band edges."], "caution": "The crystal's structure or ground state is in some doubt; see the notes after the results.", "values": {"filled_shells": {"W 5d": {"electrons_per_atom": 5.0, "centre_eV": -3.42, "lower_mark_eV": -8.4, "upper_mark_eV": -1.0}, "Te 5s": {"electrons_per_atom": 1.8, "centre_eV": -11.45, "lower_mark_eV": -13.3, "upper_mark_eV": -5.7}, "Te 5p": {"electrons_per_atom": 4.1, "centre_eV": -3.45, "lower_mark_eV": -6.5, "upper_mark_eV": -0.8}, "Se 4p": {"electrons_per_atom": 4.2, "centre_eV": -4.02, "lower_mark_eV": -6.4, "upper_mark_eV": -1.9}, "S 3p": {"electrons_per_atom": 4.3, "centre_eV": -4.74, "lower_mark_eV": -7.0, "upper_mark_eV": -2.6}}, "shares_within_0.3_eV_of_the_valence_band_top_percent": {"Te 5p": 60, "W 5d": 34, "the rest": 6}, "shares_within_0.3_eV_of_the_conduction_band_bottom_percent": {"W 5d": 84, "S 3p": 6, "Te 5p": 1, "the rest": 9}, "shares_of_the_highest_filled_state_percent": {"Te 5p": 93, "W 5d": 4, "the rest": 3}, "shares_of_the_lowest_empty_state_percent": {"W 5d": 85, "S 3p": 4, "the rest": 10}}, "structure": {"cell": {"a": 3.323, "c": 20.616}, "sites": [["W", "1a", 0, 0, 0], ["W", "1a", 0, 0, 0.3669], ["W", "1b", "1/3", "2/3", 0.6743], ["Te", "1b", "1/3", "2/3", 0.0916], ["Te", "1b", "1/3", "2/3", 0.9083], ["Se", "1b", "1/3", "2/3", 0.2865], ["Se", "1b", "1/3", "2/3", 0.4472], ["S", "1a", 0, 0, 0.6009], ["S", "1a", 0, 0, 0.7478]], "relaxed_in": "r²SCAN+rVV10", "starting_structure": "a calculated one from the Alexandria database"}, "ground_state": {"method": "r²SCAN+rVV10", "program": "our DFT code", "energy_above_hull_meV_per_atom": 81, "magnetic_order": "none"}, "notes_on_the_results": {"notes": ["The remaining notes are on the crystal's structure and ground state.", "In r²SCAN+rVV10, a gap as narrow as this crystal's is often half the real one, or less.", "Spin–orbit coupling takes the ground state's density of states at the Fermi level from 0.00 to 0.04 per eV per atom."]}, "run_times": {"this_property": ["Our DFT code, r²SCAN+rVV10 single point with density of states (9 atoms, 432 k-points, 1,083-point k-mesh for the density of states): 30 s on 16 vCPUs (AMD EPYC)."]}}